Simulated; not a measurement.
{"formula": "ZrMnSi2", "space_group": "Pbam", "property": "pair of antisites", "of": {"defect": "Mn and Si on each other's sites", "charge": 0}, "method": {"name": "r²SCAN supercell, relaxed in a fixed cell", "program": "dft", "known_error": "It wasn't checked against measurement; in our tests larger cells changed it by up to 0.52 eV, and may change it by more where the two atoms aren't neighbours or leave their sites."}, "notes": ["Two nearby atoms of unlike elements, from among Mn, Si and Zr, were exchanged in an antiferromagnetic supercell of 96 atoms that repeats every 9.1 Å, and all atoms were relaxed in the fixed cell.", "An element's sites are numbered in the order in which the structure lists them.", "The remaining notes are on the crystal's structure and ground state.", "r²SCAN can give a metal moments that are too large, or that the real one lacks, and can choose the wrong order."], "caution": "The crystal's structure or ground state is in some doubt; see the notes after the results.", "structure": {"cell": {"a": 9.148, "b": 9.911, "c": 7.875}, "sites": [["Zr", "4g", 0.1674, 0.1795, 0], ["Zr", "8i", 0.1736, 0.4525, 0.2468], ["Mn", "4e", 0, 0, 0.2428], ["Mn", "8i", 0.0859, 0.7505, 0.2532], ["Si", "4g", 0.0395, 0.6179, 0], ["Si", "4g", 0.125, 0.8932, 0], ["Si", "4h", 0.0361, 0.6168, 0.5], ["Si", "4h", 0.1054, 0.9049, 0.5], ["Si", "8i", 0.1619, 0.1799, 0.3505]], "relaxed_in": "r²SCAN", "starting_structure": "a calculated one from the Materials Project"}, "values": {"energy_to_exchange_two_nearby_atoms_eV": 2.05}, "ground_state": {"method": "r²SCAN", "program": "dft", "energy_above_hull_meV_per_atom": 8, "magnetic_order": "antiferromagnetic"}, "notes_on_the_results": {"notes": ["The cheapest pair that stays exchanged is Mn2–Si3 (2.39 Å), whose exchange takes 2.05 eV.", "The mean distance to the atoms that were nearest to each site goes from 2.48 to 2.53 Å with Si on Mn2's site (2 Mn and 5 Si, which end at 2.37 to 2.63 Å) and from 2.40 to 2.43 Å with Mn on Si3's site (2 Si and 1 Mn).", "The exchanged atoms' moments: Mn +2.9 μB, against +2.4 on its own site. Each is counted in a sphere whose size follows the atom's shortest bond, so part of a change can come from that. It has a net moment of 0.16 μB.", "A learned potential (PET-OMat) gave DFT its first guesses, and found no other low minimum by pushing the atoms around this pair, leaving aside any in which it goes back. Also relaxed: Mn2–Si3 (2.40 Å), 0.02 eV higher; Mn1–Si4 (2.43 Å), 0.08 eV higher; another Mn1–Si4 (2.43 Å), 0.22 eV higher; Mn1–Si5 (2.47 Å), 0.26 eV higher; Mn2–Si4 (2.48 Å), 0.30 eV higher; Mn1–Si3 (4.33 Å), 0.31 eV higher; another Mn1–Si5 (2.47 Å), 0.31 eV higher; another Mn2–Si4 (2.48 Å), 0.33 eV higher; Mn1–Si3 (4.31 Å), 0.39 eV higher; Mn2–Si5 (2.53 Å), 0.41 eV higher; Mn2–Si5 (2.48 Å), 0.44 eV higher; another Mn2–Si5 (2.53 Å), 0.45 eV higher; and 31 more. Part of that comparison is only on the relaxation's coarser k-points. Si1–Zr2 (2.82 Å) doesn't count, since on relaxing one of the two atoms goes back to its own site. Further pairs were relaxed only with that potential, which puts Mn2–Zr2 (3.11 Å), Mn2–Zr2 (3.05 Å), Mn2–Si2 (2.47 Å) and 68 more higher, though it can misrank them.", "The remaining notes are on the crystal's structure and ground state.", "In its magnetic order, a distortion shifts atoms by up to 0.02 Å, which is averaged out in the structure that is given."]}, "run_times": {"this_property": ["The learned potential PET-OMat, relaxations of a supercell with an antisite pair, 2 runs (96 atoms): 52 s (2 defect positions) and 3.7 min (112 defect positions) on 16 vCPUs (AMD EPYC).", "r²SCAN relaxation in a fixed cell, 55 runs (96 atoms, 16 k-points, spin-polarised): from 2.7 min (4 steps) to 15 min (6 steps) on 16 vCPUs, summing to 4.2 h.", "r²SCAN single point, 76 runs (96 atoms, spin-polarised): from 75 s to 6.5 min (both of those: 16 k-points) on 16 vCPUs, summing to 3.2 h.", "r²SCAN single point, 6 runs (96 atoms, 120 k-points, spin-polarised): 7.0 to 17 min each on 32 vCPUs, summing to 58 min.", "Together these used 151 vCPU-hours.", "Its runs, timed or not, include those on the perfect crystal."]}}